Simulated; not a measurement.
{"formula": "FeSn2V3(PO4)6", "space_group": "P1", "property": "effective masses", "method": {"name": "r²SCAN+U without spin–orbit coupling or phonons, as the bare bands' conductivity masses, averaged over each edge's carriers at 300 K", "program": "The DFT code and BoltzTraP2 26.3.1"}, "notes": ["A carrier's mass is the harmonic mean over directions.", "The distance to the next band is the least at one k-point, among the states within 0.1 eV of the edge.", "The moments are held in their order, which a real crystal may have lost at 300 K. Another order, even of nearly the same energy, can halve or double a heavy mass.", "Values are capped at 50 mₑ. A heavier mass is only rough, and the interpolation's noise can make it far too light.", "These masses can depend strongly on the U, and with the same U two codes differed by a quarter in one of our tests. Real carriers in such a crystal may hop as small polarons, which are left out.", "The remaining notes are on the crystal's structure and ground state.", "In our tests on oxides, the gap in r²SCAN with a U missed measured ones by 0.5 eV on average, and was about as often too wide as too narrow.", "r²SCAN+U can choose the wrong magnetic order, or give one to a crystal that really has none.", "With a U, an order of the d orbitals can distort a crystal far more than it really does."], "caution": "Some of these results are doubtful; see the notes after them.", "structure": {"cell": {"a": 8.33, "b": 8.334, "c": 9.069, "alpha": 90.2, "beta": 117.15, "gamma": 119.87}, "sites": [["Fe", "1a", 0, 0, 0], ["Sn", "1a", 0.2653, 0.1308, 0.4091], ["Sn", "1a", 0.3366, 0.6699, 0.0248], ["V", "1a", 0.0205, 0.5119, 0.5404], ["V", "1a", 0.6141, 0.3041, 0.9201], ["V", "1a", 0.6256, 0.8187, 0.4313], ["P", "1a", 0.0986, 0.4122, 0.2281], ["P", "1a", 0.1069, 0.2003, 0.725], ["P", "1a", 0.528, 0.906, 0.729], ["P", "1a", 0.533, 0.1259, 0.2285], ["P", "1a", 0.811, 0.6877, 0.2231], ["P", "1a", 0.8127, 0.6199, 0.726], ["O", "1a", 0.0591, 0.1803, 0.8715], ["O", "1a", 0.0688, 0.2121, 0.2037], ["O", "1a", 0.1037, 0.4581, 0.3939], ["O", "1a", 0.1455, 0.3939, 0.6937], ["O", "1a", 0.2998, 0.7547, 0.6882], ["O", "1a", 0.3103, 0.2029, 0.779], ["O", "1a", 0.3211, 0.5682, 0.2525], ["O", "1a", 0.3345, 0.1282, 0.2005], ["O", "1a", 0.4835, 0.9217, 0.2423], ["O", "1a", 0.541, 0.9059, 0.568], ["O", "1a", 0.5573, 0.1484, 0.0734], ["O", "1a", 0.5786, 0.1089, 0.7939], ["O", "1a", 0.6619, 0.4582, 0.7693], ["O", "1a", 0.6619, 0.5105, 0.0639], ["O", "1a", 0.665, 0.7453, 0.2329], ["O", "1a", 0.6732, 0.652, 0.5667], ["O", "1a", 0.6908, 0.88, 0.8792], ["O", "1a", 0.7305, 0.2734, 0.4004], ["O", "1a", 0.922, 0.0349, 0.5541], ["O", "1a", 0.9288, 0.4168, 0.0673], ["O", "1a", 0.9298, 0.6578, 0.3933], ["O", "1a", 0.9313, 0.5513, 0.6797], ["O", "1a", 0.9851, 0.8598, 0.1987], ["O", "1a", 0.9942, 0.8028, 0.8824]], "relaxed_in": "r²SCAN+U (U = 2.5 eV on Fe and 1 eV on V)", "starting_structure": "a calculated one from the Materials Project"}, "values": {"electron_mass_mₑ": 23, "electron_masses_by_direction_mₑ": {"at 8° from [101]": 9.4, "at 20° from a": 46, "normal to the ac plane": "over 50"}, "electron_density_of_states_mass_mₑ": 9.9, "effective_density_of_conduction_states_at_300_K_per_cm3": 7.8e+20, "distance_to_the_next_conduction_band_of_its_spin_eV": 0.01, "hole_mass_mₑ": "over 50", "hole_masses_by_direction_mₑ": {"at 2° from c": "over 50", "at 29° from a": "over 50", "normal to the ac plane": "over 50"}, "hole_density_of_states_mass_mₑ": 15, "effective_density_of_valence_states_at_300_K_per_cm3": 1.5e+21, "distance_to_the_next_valence_band_of_its_spin_eV": 0.07}, "ground_state": {"method": "r²SCAN+U", "program": "dft", "energy_above_hull_meV_per_atom": 58, "magnetic_order": "antiferromagnetic"}, "notes_on_the_results": {"notes": ["Electrons: 9.43 mₑ at 8° from [101], 45.8 at 20° from a and 5200 normal to the ac plane, with a harmonic mean of 23.4. Their density-of-states mass, with all bands and valleys, is 9.85 mₑ. At the edge's own wavevector, the next band of its spin lies 0.08 eV higher. Among the states within 0.1 eV of the edge, that vertical distance falls to about 0.01 eV.", "Holes: 53 mₑ at 2° from c, 480 at 29° from a and 7800 normal to the ac plane, with a harmonic mean of 140. Their density-of-states mass, with all bands and valleys, is 15.3 mₑ. At the edge's own wavevector, the next band of its spin lies 0.09 eV lower. Among the states within 0.1 eV of the edge, that vertical distance falls to about 0.07 eV.", "The gap of these bands, 0.80 eV, is well under HSE06's, 2.11, but HSE06 can overstate the gaps of such compounds, so either may be the nearer.", "The magnetic cell is twice as large as the crystal's primitive cell. That folds the bands, so the next band can be the same one, brought from another wavevector.", "The remaining notes are on the crystal's structure and ground state.", "The crystal's relaxation began in space group R3 with 36 atoms in the primitive cell, and didn't keep that symmetry."], "on_the_method": {"known_error": "We have no test on magnets or on bands as narrow as its electrons' and holes', whose masses depend strongly on the functional and the U, and whose real carriers often hop as small polarons."}}, "run_times": {"this_property": ["r²SCAN+U single point with band energies, 6 runs (72 atoms, 40 k-points, spin-polarised): from 3.3 min (bands at 38 k-points) to 11 min (bands at 160 k-points) on 16 vCPUs (AMD EPYC), summing to 47 min.", "BoltzTraP2, band interpolation and Boltzmann transport (72 atoms, 14 bands, 91 irreducible k-points): 4 s on 4 vCPUs (AMD EPYC).", "Together these used 13 vCPU-hours."]}}